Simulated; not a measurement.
{"formula": "Sc6Ge2SeS3", "space_group": "C2/m", "property": "relaxed structure and formation energy", "method": {"name": "r²SCAN", "program": "dft", "known_error": "On compounds other than oxides and halides in our tests, it missed measured formation enthalpies by 0.06 eV per atom and volumes by 1.6% on average. Its competing phases and elements may have used any of our builds. Put on one zero, their energies agreed within 0.13 meV per atom in nine of ten, but about one magnetic run in fifty ended in another state."}, "notes": ["A learned potential took the relaxation's first steps, and DFT finished it. No distortion of lower symmetry was looked for, except any that an order of spins or orbitals brings, so the crystal may be unstable against one.", "The hull is built from a list of measured and predicted phases of these elements, in the same method. Most of those were relaxed by a learned potential and then loosely by DFT, which in a few left the potential's cell as it was.", "In our tests the cohesive energies of 22 transition metals missed by 0.4 eV per atom on average, and a compound carries its elements' errors in proportion.", "The states at the Fermi level are averaged over about 0.1 eV.", "A label such as Sc1 counts that element's sites, in the structure's order.", "The formation energy is relative to hcp Sc (ferromagnetic in r²SCAN, unlike the real metal; the moments lower that metal by about 40 meV per Sc atom), diamond Ge, trigonal Se and orthorhombic S₈.", "Our list of phases has no other structure of this formula, so none was compared."], "values": {"formation_energy_eV_per_atom": -1.7, "energy_above_hull_meV_per_atom": 21, "cohesive_energy_eV_per_atom": 5.31, "band_gap_eV": 0.0, "states_at_fermi_level_per_eV_per_atom": 0.3, "unenhanced_sommerfeld_coefficient_mJ_per_K2_per_mol_of_atoms": 0.71, "density_g_per_cm3": 4.23, "volume_Å3_per_atom": 19.32, "magnetic_order": "none", "dimensions_of_bonding": 3, "is_polar": false, "nearest_neighbours_Å": {"Sc–S": 2.62, "Sc–Ge": 2.64, "Sc–Se": 2.74}, "neighbours": {"Sc1": "3 S (1 at 2.68 and 2 at 2.70 Å) and 3 Ge (1 at 2.68 and 2 at 2.69 Å)", "Sc2": "2 Ge at 2.66 Å, 3 S (1 at 2.67 and 2 at 2.69 Å) and 1 Se at 2.74 Å", "Sc3": "3 S (2 at 2.62 and 1 at 2.70 Å), 1 Ge at 2.64 Å, 2 Se at 2.75 Å and 9 Sc at 3.63 to 3.82 Å", "Ge": "6 Sc at 2.64 to 2.69 Å [octahedron]", "Se": "6 Sc (2 at 2.74 and 4 at 2.75 Å) [SeSc₆ octahedron, angles 87 to 93°]", "S1": "6 Sc (4 at 2.62 and 2 at 2.68 Å) [SSc₆ octahedron]", "S2": "6 Sc (1 at 2.67, 2 at 2.69 and 3 at 2.70 Å) [SSc₆ octahedron]"}, "shortest_distances_of_other_pairs_Å": {"Ge–Ge": 3.78}, "lowest_mixture_of_other_formulas": [{"formula": "Sc3GeS2", "space_group": "Immm", "share_of_atoms": 0.75, "formation_energy_eV_per_atom": -1.76, "structure_is_from": "Alexandria"}, {"formula": "Sc3GeSe2", "space_group": "Immm", "share_of_atoms": 0.25, "formation_energy_eV_per_atom": -1.603, "structure_is_from": "OQMD"}], "energy_above_that_mixture_meV_per_atom": 21}, "structure": {"cell": {"a": 16.537, "b": 3.782, "c": 7.614, "beta": 103.23}, "sites": [["Sc", "4i", 0.1664, 0, 0.5842], ["Sc", "4i", 0.1701, 0, 0.0905], ["Sc", "4i", 0.4967, 0, 0.7364], ["Ge", "4i", 0.3331, 0, 0.6659], ["Se", "2a", 0, 0, 0], ["S", "2c", 0, 0, 0.5], ["S", "4i", 0.3358, 0, 0.1641]], "relaxed_in": "r²SCAN", "before_relaxation": {"source": "a calculated one from the Alexandria database", "space_group": "C2/m", "cell": {"a": 16.553, "b": 3.785, "c": 7.636, "beta": 103.35}, "sites": [["Sc", "4i", 0.1653, 0, 0.5862], ["Sc", "4i", 0.1699, 0, 0.0889], ["Sc", "4i", 0.4974, 0, 0.7352], ["Ge", "4i", 0.3326, 0, 0.665], ["Se", "2a", 0, 0, 0], ["S", "2c", 0, 0, 0.5], ["S", "4i", 0.3357, 0, 0.1638]]}}, "notes_on_the_results": {"notes": ["Through its 3 S, Sc1 shares edges with 3 Sc, and corners with 9 Sc (Sc–S–Sc 88 to 180°). Through its 1 Se and 3 S, Sc2 shares edges with 5 Sc, and corners with 10 Sc (Sc–S/Se–Sc 88 to 180°). Through its 2 Se and 3 S, Sc3 shares edges with 8 Sc, and corners with 9 Sc (Sc–S/Se–Sc 88 to 180°). That count leaves out Ge.", "No lower state came from starting with parallel or opposed spins."]}, "run_times": {"relaxation_and_ground_state": ["The learned potential PET-MAD, first guess at the structure, which DFT may not use (12 atoms): 9 s on 4 vCPUs (Intel Xeon).", "r²SCAN single point, 4 runs (12 atoms): from 11 s (160 k-points, light settings) to 14 s (192 k-points, light settings) on 4 vCPUs (AMD EPYC), summing to 52 s.", "r²SCAN single point, 9 runs: from 9 s (12 atoms, 162 k-points, spin-polarised, light settings) to 43 s (24 atoms, 96 k-points, spin-polarised, light settings) on 16 vCPUs (AMD EPYC), summing to 3.1 min.", "r²SCAN relaxation (12 atoms, 200 k-points, 5 steps): 11 s on 16 vCPUs (AMD EPYC).", "r²SCAN single point with band energies (12 atoms, 225 k-points, bands at 282 k-points): 19 s on 16 vCPUs (AMD EPYC).", "Together these used 62 vCPU-minutes."]}}